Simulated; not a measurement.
{"formula": "C12H16N2O4Se", "space_group": "C2", "property": "effective masses", "method": {"name": "r²SCAN+rVV10 without spin–orbit coupling or phonons, as the bare bands' conductivity masses, averaged over each edge's carriers at 300 K", "program": "The DFT code and BoltzTraP2 26.3.1"}, "notes": ["A carrier's mass is the harmonic mean over directions.", "The distance to the next band is the least at one k-point, among the states within 0.1 eV of the edge.", "Coordinates of k are in the reciprocal axes of the conventional cell.", "The remaining notes are on the crystal's structure and ground state.", "In a crystal of molecules, the gap in r²SCAN+rVV10 was typically 35 to 45% narrower than by G₀W₀ in our tests."], "caution": "Some of these results are doubtful; see the notes after them.", "structure": {"cell": {"a": 29.053, "b": 6.192, "c": 7.432, "beta": 94.33}, "sites": [["C", "4c", 0.0295, 0, 0.302], ["C", "4c", 0.0508, 0.1832, 0.2392], ["C", "4c", 0.0551, 0.5916, 0.8368], ["C", "4c", 0.056, 0.8328, 0.3803], ["C", "4c", 0.0751, 0.4091, 0.7658], ["C", "4c", 0.0828, 0.7624, 0.9014], ["C", "4c", 0.0987, 0.2007, 0.2548], ["C", "4c", 0.1038, 0.8482, 0.3964], ["C", "4c", 0.1228, 0.3957, 0.7615], ["C", "4c", 0.1247, 0.0327, 0.3336], ["C", "4c", 0.1305, 0.752, 0.8954], ["C", "4c", 0.1498, 0.5678, 0.8265], ["H", "4c", 0.0078, 0.9861, 0.7096], ["H", "4c", 0.018, 0.6026, 0.8407], ["H", "4c", 0.0304, 0.3129, 0.1759], ["H", "4c", 0.0396, 0.6893, 0.4296], ["H", "4c", 0.0538, 0.2767, 0.7128], ["H", "4c", 0.0674, 0.9044, 0.9576], ["H", "4c", 0.1158, 0.3425, 0.2053], ["H", "4c", 0.1251, 0.7189, 0.4562], ["H", "4c", 0.1393, 0.2537, 0.7099], ["H", "4c", 0.1525, 0.8844, 0.9425], ["H", "4c", 0.1875, 0.0476, 0.4876], ["H", "4c", 0.1869, 0.1811, 0.2861], ["H", "4c", 0.1902, 0.9155, 0.2879], ["H", "4c", 0.209, 0.5254, 0.6911], ["H", "4c", 0.2125, 0.4284, 0.9055], ["H", "4c", 0.2163, 0.6889, 0.8691], ["O", "4c", 0.2062, 0.0356, 0.7003], ["O", "4c", 0.213, 0.5268, 0.4665], ["O", "4c", 0.2194, 0.3327, 0.148], ["O", "4c", 0.2202, 0.7646, 0.1669], ["N", "4c", 0.1743, 0.0468, 0.3509], ["N", "4c", 0.1996, 0.5515, 0.8217], ["Se", "4c", 0.2369, 0.5419, 0.2743]], "relaxed_in": "r²SCAN+rVV10", "starting_structure": "a measured one from the Crystallography Open Database"}, "values": {"electron_mass_mₑ": 2.3, "electron_masses_by_direction_mₑ": {"along b": 1.5, "at 2° from c": 1.9, "at 2° from the normal to the bc plane": 10}, "electron_density_of_states_mass_mₑ": 2.1, "effective_density_of_conduction_states_at_300_K_per_cm3": 7.8e+19, "conduction_bottom_at": "zone-boundary point k = (1, 0, 0)", "distance_to_the_next_conduction_band_eV": 0.15, "hole_mass_mₑ": 4.4, "hole_masses_by_direction_mₑ": {"normal to the bc plane": 2.0, "along c": 8.7, "along b": 19}, "hole_density_of_states_mass_mₑ": 4.8, "effective_density_of_valence_states_at_300_K_per_cm3": 2.7e+20, "valence_top_at": "zone-boundary point k = (1, 0, 0)", "distance_to_the_next_valence_band_eV": 0.03}, "ground_state": {"method": "r²SCAN+rVV10", "program": "dft", "energy_above_hull_meV_per_atom": 235, "magnetic_order": "none"}, "notes_on_the_results": {"on_the_method": {"known_error": "We have no test on crystals of molecules or on bands as narrow as its holes', whose masses depend strongly on the functional, and whose real carriers often hop as small polarons."}}, "run_times": {"this_property": ["r²SCAN+rVV10 single point with band energies, 5 runs (70 atoms, 15 k-points): from 31 s (bands at 31 k-points) to 4.3 min (bands at 320 k-points) on 16 vCPUs (Intel Xeon), summing to 12 min.", "BoltzTraP2, band interpolation and Boltzmann transport (70 atoms, 12 bands, 447 irreducible k-points): 5 s on 4 vCPUs (AMD EPYC).", "Together these used 3.3 vCPU-hours."]}}